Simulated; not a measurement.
{"formula": "Sc2RuCu", "space_group": "P4/mmm", "property": "plasma frequency and Fermi velocity", "method": {"name": "r²SCAN", "program": "The DFT code and BoltzTraP2 26.3.1", "known_error": "In our tests on 28 metals, its plasma frequencies missed the measured ones by 13% in the median and were mostly too high, most of all in the magnets Fe and FeSn, at 1.7 and 2.6 times the measured."}, "notes": ["BoltzTraP2 interpolated the bands from 696 irreducible k-points. The sums over the Fermi surface are at 300 K, without spin–orbit coupling. The plasma frequency is Drude's, unscreened. All electrons are taken to have one mean free path λ, which isn't calculated. Correlations that make electrons heavier are left out."], "structure": {"cell": {"a": 4.507, "c": 3.256}, "sites": [["Sc", "2e", 0, 0.5, 0.5], ["Ru", "1a", 0, 0, 0], ["Cu", "1c", 0.5, 0.5, 0]], "relaxed_in": "r²SCAN", "starting_structure": "a calculated one from the Open Quantum Materials Database"}, "values": {"plasma_frequency_eV": 5.34, "rms_fermi_velocity_1e5_m_per_s": 5.87, "resistivity_times_mean_free_path_1e-16_ohm_m2": 10.4, "lowest_plasma_frequency_eV": 5.16, "highest_plasma_frequency_eV": 5.42, "resistivity_times_mean_free_path_along_best_axis_1e-16_ohm_m2": 9.77, "resistivity_times_mean_free_path_along_worst_axis_1e-16_ohm_m2": 11.9}, "ground_state": {"method": "r²SCAN", "program": "dft", "energy_above_hull_meV_per_atom": 24, "magnetic_order": "none"}, "notes_on_the_results": {"notes": ["The plasma frequency is 5.42 eV in the ab plane and 5.16 along c, with a root mean square of 5.34. On their own k-mesh, these sums have 0.52 states per eV and atom at the Fermi level.", "The resistivity times λ is 9.77 × 10⁻¹⁶ Ω m² in the ab plane and 11.9 along c, with a harmonic mean of 10.4.", "The remaining notes are on the crystal's structure and ground state.", "The crystal lies 24 meV per atom above another structure of this formula, one from OQMD in space group P4/mmm too but with its atoms arranged differently."]}, "run_times": {"this_property": ["r²SCAN single point with band energies, 5 runs (4 atoms, 648 k-points): from 11 s (bands at 320 k-points) to 15 s (bands at 294 k-points) on 4 vCPUs (AMD EPYC), summing to 63 s.", "BoltzTraP2, band interpolation and Boltzmann transport, 3 runs (4 atoms, 4 bands): from 8 s (117 irreducible k-points) to 10 s (696 irreducible k-points) on 4 vCPUs (Intel Xeon), summing to 26 s.", "Together these used 5.9 vCPU-minutes."]}}